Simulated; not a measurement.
{"formula": "Ti3GeC2", "space_group": "P6_3/mmc", "property": "relaxed structure and ground state", "method": {"name": "RPBE", "program": "dft", "in_general": "The crystal is relaxed with density functional theory in a plane-wave PAW code, using RPBE, a GGA functional, with spin. DFT starts from a learned potential's guess (PET-MAD or PET-OMat) where that lies near the starting structure, and from the starting structure too where the guess goes far. A few collinear magnetic orders are tried wherever a moment survives, and the relaxation keeps the starting symmetry unless such an order lowers it. All this is at 0 K, for perfectly ordered crystals, without zero-point energy, spin–orbit coupling, a Hubbard U or long-range dispersion forces."}, "values": {"volume_Å3_per_atom": 12.64, "density_g_per_cm3": 5.26, "formation_energy_eV_per_atom": -0.808, "band_gap_eV": 0.0, "magnetic_order": "none"}, "structure": {"cell": {"a": 3.116, "c": 18.034}, "sites": [["Ti", "2a", 0, 0, 0], ["Ti", "4f", "1/3", "2/3", 0.1318], ["Ge", "2b", 0, 0, 0.25], ["C", "4f", "1/3", "2/3", 0.5715]], "relaxed_in": "RPBE", "starting_structure": "a calculated one from the Materials Project", "before_relaxation": {"space_group": "P6_3/mmc", "cell": {"a": 3.092, "c": 17.814}, "sites": [["Ti", "2a", 0, 0, 0], ["Ti", "4f", "1/3", "2/3", 0.133], ["Ge", "2b", 0, 0, 0.25], ["C", "4f", "1/3", "2/3", 0.572]]}}, "notes_on_the_results": {"notes": ["Relaxed Ti₃GeC₂: space group P6_3/mmc, 12 atoms in the primitive cell, 12.64 Å³ per atom, 5.26 g/cm³", "Neighbours: Ti1 has 6 C at 2.21 Å and 12 Ti (6 at 2.98 and 6 at 3.12 Å) [TiC₆ octahedron]. Ti2 has 3 C at 2.10 Å, 3 Ge at 2.79 Å and 9 Ti (3 at 2.98 and 6 at 3.12 Å). Ge has 6 Ti at 2.79 Å and 6 Ge at 3.12 Å [anticuboctahedron]. C has 6 Ti (3 at 2.10 and 3 at 2.21 Å) [CTi₆ octahedron, angles 87 to 96°].", "Formation energy: −0.808 eV per atom, from hcp Ti (space group P6_3/mmc), Ge (space group Fd-3m) and graphite (space group P6_3/mmc).", "Magnetism: no moments. No lower state came from starting with parallel spins.", "Band gap (RPBE): none, so it is a metal. The density of states at the Fermi level, averaged over about 0.1 eV, is 0.35 per eV per atom."]}, "run_times": {"this_calculation": ["RPBE single point, 5 runs (12 atoms): from 5 s (242 k-points, light settings) to 9 s (768 k-points) on 4 vCPUs, summing to 35 s.", "RPBE relaxation (12 atoms, 432 k-points, 5 steps): 11 s on 4 vCPUs (AMD EPYC).", "RPBE single point with band energies (12 atoms, 507 k-points, bands at 153 k-points): 10 s on 4 vCPUs (AMD EPYC).", "Together these used 3.7 vCPU-minutes."]}}